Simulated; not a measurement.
{"formula": "BaMg4Ag2", "space_group": "R-3m", "property": "relaxed structure and formation energy", "method": {"name": "r²SCAN", "program": "dft", "known_error": "On alloys and other crystals with few anions or none in our tests, it missed measured formation enthalpies by 0.05 eV per atom and volumes by 1.5% on average. Its competing phases and elements may have used any of our builds. Put on one zero, their energies agreed within 0.13 meV per atom in nine of ten, but about one magnetic run in fifty ended in another state."}, "notes": ["A learned potential took the relaxation's first steps, and DFT finished it. No distortion of lower symmetry was looked for, except any that an order of spins or orbitals brings, so the crystal may be unstable against one.", "The hull is built from a list of measured and predicted phases of these elements, in the same method. Most of those were relaxed by a learned potential and then loosely by DFT, which in a few left the potential's cell as it was.", "In our tests the cohesive energies of 22 transition metals missed by 0.4 eV per atom on average, and a compound carries its elements' errors in proportion.", "The states at the Fermi level are averaged over about 0.1 eV.", "A label such as Mg1 counts that element's sites, in the structure's order.", "The formation energy is relative to bcc Ba, hcp Mg and fcc Ag."], "values": {"formation_energy_eV_per_atom": -0.147, "energy_above_hull_meV_per_atom": 44, "cohesive_energy_eV_per_atom": 2.24, "band_gap_eV": 0.0, "states_at_fermi_level_per_eV_per_atom": 0.48, "unenhanced_sommerfeld_coefficient_mJ_per_K2_per_mol_of_atoms": 1.14, "density_g_per_cm3": 4.09, "volume_Å3_per_atom": 26.13, "magnetic_order": "none", "dimensions_of_bonding": 3, "is_polar": false, "nearest_neighbours_Å": {"Mg–Ag": 2.74, "Ba–Ag": 3.74}, "neighbours": {"Ba": "6 Ag at 3.74 Å and 8 Mg (2 at 3.76 and 6 at 3.93 Å)", "Mg1": "4 Ag (1 at 2.74 and 3 at 3.08 Å), 6 Mg (3 at 2.98 and 3 at 3.16 Å) and 1 Ba at 3.76 Å [3 more Mg at 3.73 Å]", "Mg2": "3 Ag at 2.81 Å, 7 Mg (3 at 2.98, 1 at 3.47 and 3 at 3.73 Å) and 3 Ba at 3.93 Å", "Ag": "7 Mg (1 at 2.74, 3 at 2.81 and 3 at 3.08 Å) and 3 Ba at 3.74 Å"}, "lowest_mixture_of_other_formulas": [{"formula": "BaMg2Ag", "space_group": "Cmcm", "share_of_atoms": 0.476, "formation_energy_eV_per_atom": -0.19, "structure_is_from": "Alexandria"}, {"formula": "BaMg9Ag2", "space_group": "I4_1/amd", "share_of_atoms": 0.286, "formation_energy_eV_per_atom": -0.14, "structure_is_from": "Alexandria"}, {"formula": "MgAg", "space_group": "Pm-3m", "share_of_atoms": 0.238, "formation_energy_eV_per_atom": -0.211, "structure_is_from": "the Materials Project"}], "energy_above_that_mixture_meV_per_atom": 34}, "structure": {"cell": {"a": 4.852, "c": 26.922}, "sites": [["Ba", "3a", 0, 0, 0], ["Mg", "6c", 0, 0, 0.1397], ["Mg", "6c", 0, 0, 0.4355], ["Ag", "6c", 0, 0, 0.2414]], "relaxed_in": "r²SCAN", "before_relaxation": {"source": "a calculated one from the Alexandria database", "space_group": "R-3m", "cell": {"a": 4.899, "c": 26.75}, "sites": [["Ba", "3a", 0, 0, 0], ["Mg", "6c", 0, 0, 0.1385], ["Mg", "6c", 0, 0, 0.4333], ["Ag", "6c", 0, 0, 0.2415]]}}, "notes_on_the_results": {"notes": ["The crystal lies 44 meV per atom above another structure of this formula, one from Alexandria in space group P4_2/mnm. That structure has a formation energy of −0.191 eV per atom and 25.0 Å³ per atom, and is listed with 14 atoms in its primitive cell. On its own mesh of k-points, that structure's gap is zero in r²SCAN.", "No moments survive from a start with parallel spins. The first, coarse run had moments, which died in the relaxation."]}, "run_times": {"relaxation_and_ground_state": ["The learned potential PET-MAD, first guess at the structure, which DFT may not use (7 atoms): 17 s on 4 vCPUs (AMD EPYC).", "r²SCAN single point, 4 runs (7 atoms): from 5 s (242 k-points, light settings) to 11 s (242 k-points, spin-polarised, light settings) on 4 vCPUs (Intel Xeon), summing to 36 s.", "r²SCAN relaxation, 2 runs (7 atoms, 256 k-points, spin-polarised, 5 steps): 7 to 21 s each on 16 vCPUs.", "r²SCAN single point with band energies (7 atoms, 256 k-points, bands at 150 k-points): 18 s on 16 vCPUs (Intel Xeon).", "Together these used 16 vCPU-minutes."]}}